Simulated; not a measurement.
{"property": "binding of a point defect to a dislocation", "host": "GaSb", "host_structure": "zinc-blende", "dislocation": "30° Shockley partial", "burgers_vector": "1/6⟨112⟩, 2.50 Å long", "line": "⟨110⟩", "glide_plane": "{111}", "core": "Ga core", "form": "glide set, with its core atoms paired along the line", "defect": "interstitial Be", "series": ["Interstitials at the 30° Shockley partial (Ga core) in GaSb, by defect", "Interstitial Be at the dislocations of GaSb, by dislocation"], "definition": "The defect's energy in the perfect crystal less that at its best place found at the core, each over the same cell without it, so that a positive value means attraction. The defect is defined by the atoms added and removed, and may take any shape. The main value has the Fermi level at the middle of each method's own gap, and on each side the charge that HSE06 makes stable there, among those found. The cores' own bands keep their filling.", "cell": "A periodic cell of 576 atoms, 17.3 Å long along the line, has two straight dislocations of opposite sign, joined by a ribbon of intrinsic stacking fault. Each lies 21 Å from the nearest other, and the cell was strained to cancel its mean stress, except along the line. The two cores are chemically unlike, and can carry opposite charges, which shifts each one's electrostatic potential. One dislocation takes the defect.", "method": "Plane-wave PAW DFT in our DFT code, at 0 K, with no vibrations or spin–orbit coupling. Every run has a cutoff of 330 eV (the middle of its fade, and below the program's default for many elements), with our DFT code's larger frozen core for Sb, and Gaussian smearing of 0.01 eV. r²SCAN relaxed the structures, at its own lattice. The values in HSE06 and a dielectric-dependent r²SCAN hybrid (6.4% exact exchange, which is 1/ε∞ in r²SCAN) are single points on those. Each supercell's energy follows our DFT code's search for lower electronic states, magnetic ones included. The reference is a perfect supercell of 576 atoms with the same length along the line. Forces are under 0.02 eV/Å, at the k-point (¼, ¼, ¼). Charged cells have Kumagai and Oba's correction, with r²SCAN's static permittivity (a mean of 16.8), and the two cells are aligned by the potential at the atoms farthest from the cores. A charge counts only where our own test finds its carriers bound to the defect, and not spread through the cell or along a core. A carrier that only a hybrid's own relaxation would trap is missed.", "search": "At the core the learned potential PET-MAD made 96 relaxations, from unlike hollows and other places and from random leaps. At each charge of the main search another learned potential relaxed 76 starts. In 112 more in all, the interstitial had changed places with a near atom. DFT relaxed 25 structures: the lowest of those, and at other charges its own lowest and some with a bond opened. The perfect crystal was searched likewise, with 11 in DFT.", "known_errors": "This kind of calculation missed its small check against measurements. In Si, r²SCAN binds neutral O 44% and neutral B 90% more strongly than measured, and neutral Au 53% more weakly, though measurements average over sites. A weaker check of sites, mostly against images of nitride alloys, passed with 9 of 10: in eight cases in GaN, AlN and diamond (four from one experiment) r²SCAN puts the solute on the observed side of the core, as its size alone would, and in GaN it picks the dislocation that gathers more Al, but not the one that gathers more Mg. Binding energies in other hosts, and the charge levels, are unchecked. In 15 repeats, a cell with 1.8 times the atoms changed r²SCAN's binding by 0.025 eV (3%) on average, and by up to 0.08 eV (20%) for a charged dopant in GaAs. In 5, a longer line changed it by 0.016 eV (1%) on average. In 29 random cases, two searches from different seeds, one twice as wide and neither with exchanges of atoms, gave main values within 0.05 eV in 25. For a vacancy and an interstitial in SiC they differed by 0.6 and 0.7 eV (19 and 66%). In 6 cases the energy at some charge differed by over 0.1 eV, so the other charges and the levels are less sure. On 67 bindings in 14 semiconductors, r²SCAN in VASP differed by 0.024 eV (2%) on average, and at most by 0.18 eV (43%), for Cu in InP. That leaves out five in which VASP ended in another spin state, and those in which it gave no value. In 58 tests of r²SCAN, PBEsol and RPBE on small cells, these settings gave forces within 0.5% of those at 600 eV with the default cores.", "doubts": ["Some of these results are doubtful; see the notes after them."], "charge": {"at_the_core": 0, "in_the_perfect_crystal": 0}, "binding_energy_eV": {"r²SCAN": 0.75, "HSE06": 0.82, "dielectric-dependent r²SCAN hybrid": 0.77}, "agreement": "All find attraction. They span 0.07 eV, or 9% of their mean size.", "by_charge": {"+2": {"r²SCAN at the core": "1 Ga + 3 Sb at 2.36–2.45 Å, 0.0 μB", "r²SCAN in the perfect crystal": "3 Sb + 3 Ga at 2.52–2.70 Å, 0.0 μB, and metastable, as freeing carriers to a band gains 0.47 eV"}, "+1": {"r²SCAN at the core": "1 Ga + 3 Sb at 2.21–2.51 Å, 1.0 μB, and metastable, as freeing carriers to a band gains 0.38 eV", "r²SCAN in the perfect crystal": "4 Sb + 6 Ga at 2.63–3.16 Å, 1.0 μB, and metastable, as freeing carriers to a band gains 0.68 eV"}, "0": {"r²SCAN at the core": "4 Sb at 2.47–2.54 Å, 0.0 μB", "r²SCAN in the perfect crystal": "4 Sb + 1 Ga at 2.46–2.58 Å, 0.0 μB", "binding_eV": {"r²SCAN": 0.75, "HSE06": 0.82}}, "−2": {"r²SCAN at the core": "leaves electrons in a band", "r²SCAN in the perfect crystal": "not calculated"}}, "charge_levels": {"about": "Transitions between the charges that count, in eV above the perfect crystal's valence edge, so with no shallow, hydrogen-like ones. HSE06 has only the charges that r²SCAN makes stable in or near its gap, at the core or in the crystal. The core's are given only within the window in which the clean core stays neutral, as judged by the clean array's bands and by opening a bond to trap two carriers.", "r²SCAN": {"crystal's_gap": 0.42, "in_the_perfect_crystal": "none found", "window": [0.09, 0.36], "at_the_core": "none found", "binding_eV_with_the_Fermi_level_at_the_window's_ends": [0.75, 0.75]}, "HSE06": {"crystal's_gap": 0.78, "in_the_perfect_crystal": "none found", "window": [0.1, 0.69], "at_the_core": {"+2/0": 0.25}, "binding_eV_with_the_Fermi_level_at_the_window's_ends": [1.12, 0.82]}}, "by_place": {"about": "r²SCAN's binding at each unlike place that it relaxed, with the charge +2 there and in the perfect crystal. It leaves out 2 where the defect didn't hold that charge or the other dislocation changed, which may be lower.", "columns": ["x from the core's middle (Å)", "y", "the clean site's volume (% over the crystal's)", "nearest atoms", "binding (eV)"], "rows": [[0.1, 0.6, 0.2, "1 Ga + 3 Sb at 2.36–2.45 Å", 1.39], [-3.5, 0.4, 2.2, "4 Sb at 2.45–2.57 Å", 1.27], [-1.9, -3.2, 4.2, "4 Sb at 2.44–2.61 Å", 1.26], [0.2, 0.6, 0.5, "1 Ga + 3 Sb at 2.29–2.50 Å", 0.97], [-1.4, -0.2, -0.3, "3 Ga + 2 Sb at 2.24–2.48 Å", 0.81], [0.1, -1.6, 2.7, "3 Ga + 3 Sb at 2.41–2.84 Å", 0.71], [3.6, -1.6, 1.5, "3 Ga + 4 Sb at 2.32–2.88 Å", 0.68], [-0.1, -1.6, 3.0, "3 Sb + 3 Ga at 2.51–2.80 Å", 0.64]]}, "structures_in_r²SCAN": {"about": "Of the main states. Atoms are given in Å from the guest, with z along the line, and at the core y normal to {111}. The crystal's nearest neighbours are 2.66 Å apart. An interstitial's clean site is the six nearest atoms of the clean cell. A Löwdin charge depends on its basis, and suits only a comparison of the two places.", "clean_core": {"period_ang": 8.67, "in_8.67_ang_of_line": {"rings_of_3_4_5_or_7_atoms": {"5": 3}, "atoms_without_their_four_usual_neighbours": {"Ga bonded to 1 Ga and 3 Sb": 2}}, "shortest_and_longest_bonds_ang": {"Ga–Sb": [2.61, 2.76], "Ga–Ga": [2.51, 2.51]}, "least_and_greatest_bond_angle_deg": [87, 130]}, "at_the_core": {"ang_from_the_core's_middle": 3.4, "side": "level with its middle", "clean_site's_Voronoi_volume_percent_over_the_crystal's": 2.2, "electron's_potential_energy_at_the_clean_site_over_the_far_atoms'_eV": 0.14, "nearest_atoms": "4 Sb at 2.47–2.54 Å", "host_atoms_that_moved_over_0.3_bonds": 1, "Lowdin_charge_e": 1.3, "moment_added_to_the_cell_muB": 0.0, "atoms": ["Be 0.00 0.00 0.00", "Sb -2.32 -0.86 0.13", "Sb -0.19 2.47 -0.07", "Sb 1.11 -0.86 2.11", "Sb 1.25 -0.80 -2.06", "Ga 3.36 0.43 -0.20", "Ga 1.50 -3.45 -1.71", "Ga 2.19 3.57 -0.24", "Ga -2.31 -3.51 0.38", "Ga -3.76 -0.05 -1.96", "Ga -0.11 -0.06 -4.27", "Ga -1.41 3.47 2.07", "Ga -3.72 -0.05 2.24", "Ga -1.42 3.48 -2.20", "Ga -0.08 -0.07 4.37", "Ga 3.40 0.21 2.90", "Ga 1.48 -3.46 2.63"]}, "in_the_perfect_crystal": {"nearest_atoms": "4 Sb + 1 Ga at 2.46–2.58 Å", "host_atoms_that_moved_over_0.3_bonds": 1, "Lowdin_charge_e": 1.31, "moment_added_to_the_cell_muB": 0.0, "relaxation_volume_from_the_cell's_pressure_ang3": 4.2, "atoms": ["Be 0.00 0.00 0.00", "Sb 1.16 -0.83 2.01", "Ga -1.20 0.85 -2.08", "Sb 0.01 2.58 0.02", "Sb -2.42 -0.87 0.02", "Sb 1.23 -0.87 -2.09", "Ga 0.00 0.00 4.24", "Ga 3.68 0.00 2.12", "Ga 1.22 -3.48 2.12", "Ga 2.48 3.55 -0.04", "Ga -1.28 3.55 2.14", "Ga 3.74 0.01 -2.20", "Ga 1.23 -3.53 -2.20", "Ga -3.78 0.02 2.14", "Ga -2.52 -3.53 -0.04", "Ga -1.25 3.63 -2.16", "Ga -3.84 -0.04 -2.16", "Ga 0.05 -0.04 -4.41"]}}, "notes_on_the_results": {"doubts": ["Our DFT code warned of gap_may_close in HSE06 and the dielectric-dependent r²SCAN hybrid."]}, "run_times": ["r²SCAN relaxation of the host alone in the dipole's cell, with a search for lower electronic states, in our DFT code (576 atoms): 65 s on one H100.", "a search of a defect's sites and shapes, with the learned potential PET-MAD, 2 runs (576 atoms): 368 to 582 s each on 16 vCPUs (AMD EPYC).", "r²SCAN relaxation of the defect in the dipole's cell, with a search for lower electronic states, in our DFT code, 25 runs (577 atoms): 62 to 235 s each on one H100.", "relaxations with a learned potential, and not DFT, 12 runs (577 atoms): 5 to 16 s each on one shared H100.", "r²SCAN relaxation of the host after the guest has left, in the dipole's cell, with a search for lower electronic states, in our DFT code, 3 runs (576 atoms): 72 to 127 s each on one H100.", "HSE06 single point of the defect in the dipole's cell, with a search for lower electronic states, in our DFT code, 2 runs (577 atoms): 134 to 138 s each on one H100.", "HSE06 single point of the host alone in the dipole's cell, with a search for lower electronic states, in our DFT code (576 atoms): 136 s on one H100.", "r²SCAN relaxation of carriers that the clean core traps, in the dipole's cell, with a search for lower electronic states, in our DFT code, 2 runs (576 atoms): 66 to 72 s each on one H100.", "HSE06 single point of carriers that the clean core traps, in the dipole's cell, with a search for lower electronic states, in our DFT code (576 atoms): 133 s on one H100.", "dielectric-dependent r²SCAN hybrid single point of the defect in the dipole's cell, with a search for lower electronic states, in our DFT code (577 atoms): 176 s on one H100.", "dielectric-dependent r²SCAN hybrid single point of the host alone in the dipole's cell, with a search for lower electronic states, in our DFT code (576 atoms): 178 s on one H100.", "r²SCAN relaxation of the host alone in the perfect supercell, with a search for lower electronic states, in our DFT code (576 atoms): 57 s on one H100.", "r²SCAN relaxation of the defect in the perfect supercell, with a search for lower electronic states, in our DFT code, 11 runs (577 atoms): 58 to 147 s each on one H100.", "HSE06 single point of the defect in the perfect supercell, with a search for lower electronic states, in our DFT code, 2 runs (577 atoms): 130 to 147 s each on one H100.", "HSE06 single point of the host alone in the perfect supercell, with a search for lower electronic states, in our DFT code (576 atoms): 136 s on one H100.", "dielectric-dependent r²SCAN hybrid single point of the defect in the perfect supercell, with a search for lower electronic states, in our DFT code (577 atoms): 177 s on one H100.", "dielectric-dependent r²SCAN hybrid single point of the host alone in the perfect supercell, with a search for lower electronic states, in our DFT code (576 atoms): 161 s on one H100."]}